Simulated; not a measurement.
{"formula": "Tl3CrSb3S8", "space_group": "R-3m", "property": "relaxed structure and formation energy", "method": {"name": "r²SCAN+rVV10", "program": "our DFT code"}, "notes": ["A learned potential took the relaxation's first steps, and DFT finished it. No distortion of lower symmetry was looked for, except any that an order of spins or orbitals brings, so the crystal may be unstable against one.", "The values with spin–orbit coupling rest on a further run, with no atom moved and the spins started along c. All the others leave it out. In our tests on six compounds, our DFT code and VASP differed by 0.01 eV per atom on average in the coupling's effect on the formation energy.", "The hull is built from a list of measured and predicted phases of these elements, in the same method. Most of those were relaxed by a learned potential and then loosely by DFT, which in a few left the potential's cell as it was.", "In our tests the cohesive energies of 22 transition metals missed by 0.4 eV per atom on average, and a compound carries its elements' errors in proportion.", "Without spin–orbit coupling, which lowers free atoms of Tl, Pb, Bi and Po, the cohesive energy is too high.", "The states at the Fermi level are averaged over about 0.1 eV.", "A label such as S1 counts that element's sites, in the structure's order.", "Our list of phases has no other structure of this formula, so none was compared.", "Without a U, r²SCAN+rVV10 can turn an insulating sulfide or selenide with moments into a metal, as r²SCAN did GaV₄S₈ in our tests, though most such metals had no gap in HSE06 either.", "r²SCAN+rVV10 can give a metal moments that are too large, or that the real one lacks, and can choose the wrong order."], "values": {"formation_energy_eV_per_atom": -0.443, "energy_above_hull_meV_per_atom": 73, "cohesive_energy_eV_per_atom": 3.36, "band_gap_eV": 0.0, "states_at_fermi_level_per_eV_per_atom": 0.33, "unenhanced_sommerfeld_coefficient_mJ_per_K2_per_mol_of_atoms": 0.79, "density_g_per_cm3": 5.65, "volume_Å3_per_atom": 25.2, "magnetic_order": "ferromagnetic", "kind_of_order_is_decided_in_this_method": true, "net_moment_μB_per_formula_unit": 2.0, "formation_energy_with_spin_orbit_eV_per_atom": -0.41, "band_gap_with_spin_orbit_eV": 0.0, "states_at_fermi_level_with_spin_orbit_per_eV_per_atom": 0.34, "dimensions_of_bonding": 3, "is_polar": false, "nearest_neighbours_Å": {"Cr–S": 2.46, "Sb–S": 2.71, "Tl–S": 3.09}, "neighbours": {"Tl": "6 S (2 at 3.09 and 4 at 3.14 Å)", "Cr": "6 S at 2.46 Å [CrS₆ octahedron]", "Sb": "6 S at 2.71 Å [SbS₆ octahedron, angles 80 to 100°]", "S1": "3 Sb at 2.71 Å and 3 Tl at 3.09 Å", "S2": "1 Cr at 2.46 Å, 2 Sb at 2.71 Å and 2 Tl at 3.14 Å"}, "shortest_distances_of_other_pairs_Å": {"Tl–Tl": 3.83, "Cr–Sb": 3.83, "Sb–Sb": 3.83}, "lowest_mixture_of_other_formulas": [{"formula": "TlSbS2", "space_group": "P-1", "share_of_atoms": 0.733, "formation_energy_eV_per_atom": -0.419}, {"formula": "TlCr3S5", "space_group": "C2/m", "share_of_atoms": 0.15, "formation_energy_eV_per_atom": -0.998, "structure_is_from": "the Materials Project"}, {"formula": "CrSbS3", "space_group": "Pnma", "share_of_atoms": 0.083, "formation_energy_eV_per_atom": -0.712, "structure_is_from": "the Materials Project"}, {"formula": "S", "share_of_atoms": 0.033}], "energy_above_that_mixture_meV_per_atom": 73}, "structure": {"cell": {"a": 7.659, "c": 22.325}, "sites": [["Tl", "9d", 0.5, 0, 0.5], ["Cr", "3a", 0, 0, 0], ["Sb", "9e", 0.5, 0, 0], ["S", "6c", 0, 0, 0.2632], ["S", "18h", 0.1523, 0.8477, 0.0631]], "relaxed_in": "r²SCAN+rVV10", "before_relaxation": {"source": "a calculated one from the Alexandria database", "space_group": "R-3m", "cell": {"a": 7.762, "c": 22.557}, "sites": [["Tl", "9d", 0.5, 0, 0.5], ["Cr", "3a", 0, 0, 0], ["Sb", "9e", 0.5, 0, 0], ["S", "6c", 0, 0, 0.2639], ["S", "18h", 0.1497, 0.8503, 0.0615]]}}, "notes_on_the_results": {"notes": ["Through its 6 S, Tl shares edges with 4 Tl, 2 Cr and 4 Sb, and corners with 6 Sb. Through its 6 S, Cr shares edges with 6 Tl and 6 Sb. Through its 6 S, Sb shares edges with 4 Tl, 2 Cr and 4 Sb, and corners with 6 Tl.", "The formation energy is relative to hcp Tl, antiferromagnetic bcc Cr, rhombohedral Sb and orthorhombic S₈."], "on_the_method": {"known_error": "On compounds with a large volume per atom in our tests, it missed measured formation enthalpies by 0.06 eV per atom and volumes by 1.7% on average. Its competing phases and elements may have used any of our builds. Put on one zero, their energies agreed within 0.13 meV per atom in nine of ten, but about one magnetic run in fifty ended in another state."}}, "run_times": {"relaxation_and_ground_state": ["The learned potential PET-OMat, first guess at the structure, which DFT may not use (15 atoms): 6 s on 4 vCPUs (AMD EPYC).", "Our DFT code, r²SCAN+rVV10 single point, 3 runs (15 atoms): from 13 s (25 k-points, spin-polarised) to 23 s (50 k-points, spin-polarised, light settings) on 4 vCPUs, summing to 53 s.", "Our DFT code, r²SCAN+rVV10 single point, 10 runs (spin-polarised, light settings): from 8 s (15 atoms, 50 k-points) to 28 s (60 atoms, 25 k-points) on 16 vCPUs (Intel Xeon), summing to 2.6 min.", "Our DFT code, r²SCAN+rVV10 relaxation, 4 runs (spin-polarised): from 23 s (15 atoms, 245 k-points, 2 steps) to 46 s (30 atoms, 50 k-points, 5 steps) on 16 vCPUs, summing to 2.3 min.", "Our DFT code, r²SCAN+rVV10 single point with band energies, 2 runs (15 atoms, 245 k-points, spin-polarised): 35 s (bands at 90 k-points) and 36 s (bands at 20 k-points) on 16 vCPUs (Intel Xeon).", "Our DFT code, r²SCAN+rVV10 single point with density of states (15 atoms, 4×4×4 k-mesh, 8×8×8 k-mesh for the density of states, spin-polarised): 20 s on 16 vCPUs (Intel Xeon).", "Our DFT code, r²SCAN+rVV10+SOC single point with density of states (15 atoms, 4×4×4 k-mesh, 8×8×8 k-mesh for the density of states): 31 s on 16 vCPUs (AMD EPYC).", "Together these used 1.9 vCPU-hours."]}}